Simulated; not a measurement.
{"formula": "Cr5B2P", "space_group": "I4/mcm", "property": "magnetic moments under pressure", "method": {"name": "r²SCAN, from cells of slightly less and more volume with the shape and atoms relaxed, at 0 K", "program": "dft", "known_error": "In our tests of r²SCAN on three strongly magnetic metals, the net moment's fall with pressure was within 12% of the measured one in two of them, but three times too small in YFe₂, and in 29 crystals whose d ln m/d ln V was 1 or more, another meta-GGA found no magnetic order in half, and typically differed by a factor of two in the rest."}, "notes": ["r²SCAN can give V, Cr or Mn moments that are too large, or that the real metal lacks, and may then make it far too soft. In one test, on ten metals in which a third or more of the atoms were of those elements and had at least 1 μB, three bulk moduli were 24 to 43% below the measured ones, and the rest within 18%.", "The remaining notes are on the crystal's structure and ground state.", "r²SCAN puts the magnetic metals Cr, Fe and Co too low in energy beside many of their compounds, so one that has been made can seem unstable, most of all where that element is among its competing phases.", "r²SCAN can give a metal moments that are too large, or that the real one lacks, and can choose the wrong order."], "caution": "The crystal's structure or ground state is in some doubt; see the notes after the results.", "structure": {"cell": {"a": 5.594, "c": 10.284}, "sites": [["Cr", "4c", 0, 0, 0], ["Cr", "16l", 0.171, 0.671, 0.138], ["B", "8h", 0.3835, 0.8835, 0], ["P", "4a", 0, 0, 0.25]], "relaxed_in": "r²SCAN", "starting_structure": "a calculated one from the Materials Project"}, "values": {"log_moment_slope_with_log_volume": 4.42, "hydrostatic_bulk_modulus_GPa": 183}, "ground_state": {"method": "r²SCAN", "program": "dft", "energy_above_hull_meV_per_atom": 11, "magnetic_order": "ferrimagnetic", "kind_of_order_is_decided_in_this_method": false}, "notes_on_the_results": {"notes": ["With 2% less and more volume (steps of 0.02 in ln V), and the shape and atoms relaxed, in the same magnetic order, the pressure changes by +3.80 and −3.53 GPa, which is a bulk modulus of 183 GPa. Each 1% of volume changes a by 0.30% and c by 0.39%.", "The integral of the spin density's size, which is 0.94 μB per atom, changes by −9.42% when squeezed and by +8.27% when stretched, so d ln m/d ln V is 4.42. The net moment changes by −0.342 and +0.263 μB per formula unit.", "The remaining notes are on the crystal's structure and ground state.", "The magnetic order is undecided, since the lowest states are too close to rank with confidence."]}, "run_times": {"this_property": ["r²SCAN relaxation in a fixed cell, 7 runs (16 atoms, 600 k-points, spin-polarised): from 21 s (2 steps) to 34 s (4 steps) on 16 vCPUs (AMD EPYC), summing to 3.2 min."]}}